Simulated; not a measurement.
{"material": "perovskite SrZrO₃ with 2 Er for Zr and 1 O vacancy in 8 formula units, in the lowest arrangement found, stress-free", "wanted": "its permittivity, soft modes and gap, as a capacitor's dielectric", "series": ["perovskite SrMO₃ with 2 Er for M and 1 O vacancy in 8 formula units, in the lowest arrangement found, stress-free: M changes", "perovskite SrZrO₃ with 2 M for Zr and 1 O vacancy in 8 formula units, in the lowest arrangement found, stress-free: M changes", "perovskite AZrO₃ with 2 Er for Zr and 1 O vacancy in 8 formula units, in the lowest arrangement found, stress-free: A changes"], "method": "Plane-wave PAW DFT in VASP 6.6.1 (a patched build, r10 and r13), at 0 K and without spin, in a neutral periodic cell, Sr₈Zr₆Er₂O₂₃. It has a cutoff of 600 eV, mostly the GW potentials, a correction for Pulay stress, and 8 k-points, moved a quarter of a step off Γ. The 4f shell of Er is held in the core. The learned potential PET-MAD relaxed all 11 distinct arrangements of the added and missing atoms. It then searched for distortions from 188 shaken starts, and PBEsol relaxed its lowest 7 minima and went on from the lowest. The arrangements had two searches, of which the second and longer favoured symmetric ones, and replaced the first only if PBEsol put it 3 meV per formula unit lower. As the cell repeats, its added Er atoms form endless rows of sites under 4 Å apart. Each functional relaxed the atoms and the lattice itself, and went on downhill wherever a vibration at Γ was unstable, alone or with a strain, whose stiffness was taken from the learned potential. So only distortions with this cell's period were tried. Force constants are by central differences: along all 114 directions in PBEsol, and along the soft and polar ones (21 in r²SCAN+rVV10 and 21 in the LDA) in the others, with PBEsol's between the rest. Optical permittivities and Born charges are by perturbation theory, which VASP doesn't have for meta-GGAs. So each permittivity that is labelled r²SCAN+rVV10 has that functional's structure and forces, but PBEsol's optical part and Born charges on that structure. For fields of 1 MV/cm, the atoms are relaxed at fixed strain under the field's forces on their zero-field Born charges, with the symmetry that the field leaves. Gaps are on a finer mesh through Γ. A hybrid's is for the r²SCAN+rVV10 structure, as PBEsol's gap there plus the hybrid's change from it on a coarse mesh. The dielectric-dependent hybrid is PBE0 with its share of exact exchange set to 1 over PBEsol's mean optical permittivity there. In the LDA the force constants and the relaxations in a field have a real-space grid twice as fine as the structure's, since the force on Zr is sensitive to it.", "definitions": "Permittivities are relative and at fixed strain, for one domain with classical ions at 0 K, and have no part from moving walls, hopping defects or carriers. a, b and c are the conventional axes of the ideal perovskite structure, as this cell deforms them. Where it shears them, values along a, b and c are along the three perpendicular directions that lie nearest to them. A mean is a third of the trace. A numerical range is for every force constant being 0.1 eV/Å² stiffer or softer, and a permittivity is given as over a value where a direction that carries a dipole is too flat to resolve. The permittivity between two fields is the change in electric displacement over the change in field, each applied to the relaxed cell. An axis's soft mode is the lowest transverse vibration that gives at least a tenth of the ions' permittivity along it, or else the one that gives most. Where several give about a tenth, a slight change in the forces can change which that is. A negative frequency is an imaginary one. A polar distortion is one that allows a polarisation which the ions on their ideal sites wouldn't, and may be only a dopant's off-centring. Shifts are from the nearest ideal sites, less the anions' mean shift. Their polarisation has no part from the electrons, and includes that of the atoms that move around a dopant or vacancy, which isn't ferroelectricity. Space groups hold within 0.012 Å, and coordinations are Hoppe's effective ones. A cell's framework is the bonds of the cations on Zr's sites, up to 1.3 times each one's mean length. The cell counts as its phase while it keeps most of the ideal framework's bonds, gains few others, and keeps roughly its shape, so it may be tilted, distorted, or rebuilt around a dopant.", "known_errors": ["Against measurements, where the first method is judged by marks that were set beforehand. In these checks alone, a cell with any polar distortion counts as having a 1/ε of 0, since none of the measured crystals is ferroelectric.", "1/ε of zirconates, hafnates, scandates and like perovskites at room temperature, in r²SCAN+rVV10, PBEsol and the LDA: 22 values are off by a mean 10%, 13% and 11%, or with signs −2.5%, −8% and −2.3% (mark 20%). That passes.", "1/ε between undoped oxides or their axes, in r²SCAN+rVV10, PBEsol and the LDA: 20 changes are off by 23%, 24% and 26% of their mean size (mark 50%); the sign is right in 20, 20 and 20 of 20 (mark 80%). That passes. Scored again afterwards, with each polar cell's own permittivity: 20 changes are off by 24%, 26% and 26% of their mean size; the sign is right in 20, 19 and 20 of 20.", "1/ε with doping or alloying, in rutile, perovskites and MgO, where Al in rutile has only a sign, in r²SCAN+rVV10, PBEsol and the LDA: 7 changes are off by 132%, 122% and 136% of their mean size (mark 50%); the sign is right in 8, 5 and 7 of 10 (mark 80%). That misses. Scored again afterwards, with each polar cell's own permittivity: 7 changes are off by 62%, 72% and 63% of their mean size; the sign is right in 8, 6 and 7 of 10.", "The permittivity in a field has no check against measurements for such oxides.", "Undoped oxides' soft modes at room temperature, in r²SCAN+rVV10, PBEsol and the LDA: 11 values are off by a mean 17%, 27% and 15%, or with signs −14%, −27% and −9% (mark 15%). That misses.", "Undoped oxides' lattice constants at room temperature, in r²SCAN+rVV10, PBEsol and the LDA: 12 values are off by a mean 0.2%, 0.3% and 1.2%, or with signs −0.2%, −0.3% and −1.2% (mark 0.5%). That passes.", "Undoped oxides' optical permittivity, which for the first method is PBEsol's on its structure, in r²SCAN+rVV10, PBEsol and the LDA: 7 values are off by a mean 15%, 16% and 15%, or with signs 15%, 16% and 15% (mark 10%). That misses.", "Undoped oxides' gaps, mostly optical ones, in HSE06, the dielectric-dependent hybrid, r²SCAN+rVV10, PBEsol and the LDA: 18 values are off by a mean 8%, 6%, 29%, 42% and 40%, or with signs −2.6%, 3.0%, −29%, −42% and −40% (mark 10%); 11 changes are off by 38%, 20%, 38%, 48% and 43% of their mean size (mark 50%); the sign is right in 10, 11, 10, 9 and 10 of 11 (mark 80%). That passes.", "A ferroelectric cell's permittivity is that of one frozen domain. So a dopant or strain that makes it more polar can lower it here, and yet raise it at room temperature, by bringing the Curie point nearer. No such permittivity has a check against measurements.", "A finer k-mesh moved a soft mode's force constant by up to 0.1 eV/Å² in rutile, anatase and SrTiO₃, which is about 3% of a permittivity of 100, and 30% of one of 1,000. Equivalent axes can differ by as much. Four cases were repeated whole on finer meshes, which moved their gaps by under 1%.", "In the first 63 repeats in Quantum ESPRESSO, with other potentials, PBEsol's 1/ε differed by a median 3%. Soft crystals differed more: KTaO₃'s permittivity was about 330 here and 2,500 there, and BaO's 109 and 75.", "A doped cell is one arrangement, and not an average over them. So the arrangement, and the cell's shape, can decide the sign of a change, and of a trend with the share.", "The learned potential slightly favours polar forms. Of the first 135 cells that were searched again from another seed, two ended lower, by 1 and 4 meV per formula unit. "], "doubts": ["Some of these results are doubtful; see the notes after them."], "static_permittivity_along_a_b_c": {"r²SCAN+rVV10": [35.5, 27.9, 27.4], "PBEsol": [40.1, 30.0, 28.9], "LDA": [35.6, 27.5, 26.0]}, "mean_static_permittivity": {"r²SCAN+rVV10": 30.3, "PBEsol": 33.0, "LDA": 29.7}, "principal_static_permittivities": {"r²SCAN+rVV10": [26.2, 29.1, 35.5], "PBEsol": [28.0, 30.9, 40.1], "LDA": [25.5, 28.0, 35.6]}, "optical_permittivity_along_a_b_c": {"PBEsol on the r²SCAN+rVV10 structure": [4.51, 4.46, 4.46], "PBEsol": [4.51, 4.46, 4.47], "LDA": [4.51, 4.47, 4.47]}, "along a (the most polarisable axis in PBEsol)": {"static_permittivity's_numerical_range": {"r²SCAN+rVV10": [33.9, 37.4], "PBEsol": [37.9, 43.2], "LDA": [33.8, 38.1]}, "permittivity_between_fields_of_±1_MV_per_cm": {"r²SCAN+rVV10": 35.4, "PBEsol": 40.2, "LDA": 35.6}, "polarisation_gained_in_each_field_uC_per_cm2": {"r²SCAN+rVV10": [3.04, 3.04], "PBEsol": [3.47, 3.47], "LDA": [3.06, 3.06]}, "energy_stored_in_each_field_J_per_cm3": {"r²SCAN+rVV10": [1.51, 1.51], "PBEsol": [1.74, 1.74], "LDA": [1.53, 1.53]}}, "soft_mode_along_a_b_c_per_cm": {"r²SCAN+rVV10": [70, 233, 216], "PBEsol": [63, 65, 200], "LDA": [63, 66, 216]}, "its_share_of_the_ions'_permittivity": {"r²SCAN+rVV10": [0.12, 0.23, 0.22], "PBEsol": [0.14, 0.11, 0.12], "LDA": [0.13, 0.11, 0.22]}, "the_cell's_lowest_and_highest_optical_vibration_per_cm": {"PBEsol": [33, 761]}, "gap_eV": {"r²SCAN+rVV10": 3.12, "PBEsol": 2.84, "LDA": 2.81, "HSE06": 4.28, "dielectric-dependent hybrid": 4.78}, "dielectric-dependent_hybrid's_share_of_exact_exchange": 0.223, "space_group": {"r²SCAN+rVV10": "Pm, with a polar distortion", "PBEsol": "Pm, with a polar distortion", "LDA": "Pm, with a polar distortion"}, "a_b_c_A": {"r²SCAN+rVV10": [4.106, 4.14, 4.131], "PBEsol": [4.098, 4.129, 4.122], "LDA": [4.06, 4.095, 4.086]}, "angles_deg": {"r²SCAN+rVV10": [89.4, 90.0, 90.0], "PBEsol": [89.3, 90.0, 90.0], "LDA": [89.3, 90.0, 90.0]}, "volume_per_formula_unit_A3": {"r²SCAN+rVV10": 70.23, "PBEsol": 69.74, "LDA": 67.91}, "mean_polar_shift_of_Zr_along_a_b_c_A": {"r²SCAN+rVV10": [0.0, 0.026, -0.025], "PBEsol": [0.0, 0.027, -0.026], "LDA": [0.0, 0.027, -0.026]}, "polarisation_of_the_ions'_shifts_by_formal_charges_uC_per_cm2": {"r²SCAN+rVV10": 3.0, "PBEsol": 3.2, "LDA": 3.3}, "mean_angle_at_the_anions_that_join_octahedra_deg": {"r²SCAN+rVV10": 154.1, "PBEsol": 153.5, "LDA": 152.7}, "what_explains_them_in_r²SCAN+rVV10": {"by_element": {"Sr": {"mean_bond_A": 2.652, "shortest_bond_A": 2.44, "coordination": 7.2, "largest_shift_A": 0.3, "mean_PBEsol_born_charge_along_a_b_c_e": [2.5, 2.47, 2.44]}, "Zr": {"mean_bond_A": 2.103, "shortest_bond_A": 2.084, "coordination": 6.0, "largest_shift_A": 0.04, "mean_PBEsol_born_charge_along_a_b_c_e": [5.9, 5.62, 5.69]}, "Er": {"mean_bond_A": 2.143, "shortest_bond_A": 2.034, "coordination": 4.9, "largest_shift_A": 0.13, "mean_PBEsol_born_charge_along_a_b_c_e": [2.84, 4.37, 4.33]}, "O": {"largest_shift_A": 0.69, "mean_PBEsol_born_charge_along_a_b_c_e": [-2.66, -2.71, -2.71]}}, "framework's_bonds": {"ideal": 46, "lost": 0, "new": 0}, "cations_on_the_sites_beside_each_anion_vacancy": ["Er Er"], "valence_edge": {"over_the_mean_potential_at_the_oxygen_cores_eV": 121.61, "elements'_shares": {"O": 0.87, "Er": 0.09}}, "conduction_edge": {"over_the_mean_potential_at_the_oxygen_cores_eV": 124.73, "elements'_shares": {"Er": 0.52, "Sr": 0.24, "O": 0.22}}}, "changes": {"from": "perovskite SrZrO₃, stress-free", "1000 over the mean static permittivity": {"r²SCAN+rVV10": 3.9, "PBEsol": 3.5, "LDA": 3.2, "methods_agree_on_the_sign": "yes"}, "the permittivity between fields of ±1 MV/cm along the most polarisable axis": {"r²SCAN+rVV10": -0.5, "PBEsol": 0.8, "LDA": 0.5, "methods_agree_on_the_sign": "too close to tell"}, "the gap, in eV": {"r²SCAN+rVV10": -1.18, "PBEsol": -0.92, "LDA": -0.99, "HSE06": -1.07, "dielectric-dependent hybrid": -0.99, "methods_agree_on_the_sign": "yes"}}, "r²SCAN+rVV10_structure": {"cell_A": [[8.212, 0.0, 0.0], [0.0, 8.281, 0.042], [0.0, 0.042, 8.263]], "fractional_positions": {"Sr": "0.0000 0.0037 0.0310; 0.0000 0.0168 0.5058; 0.0000 0.5264 0.0089; 0.0000 0.5155 0.5142; 0.5000 0.9839 0.9793; 0.5000 0.9745 0.4802; 0.5000 0.4915 0.0001; 0.5000 0.5015 0.4643", "Zr": "0.2521 0.2524 0.2484; 0.2490 0.7524 0.2475; 0.2526 0.7524 0.7475; 0.7479 0.2524 0.2484; 0.7510 0.7524 0.2475; 0.7474 0.7524 0.7475", "Er": "0.2353 0.2443 0.7550; 0.7647 0.2443 0.7550", "O": "0.3150 0.2246 0.0056; 0.0000 0.2780 0.1939; 0.2116 0.0017 0.2810; 0.2119 0.2906 0.4946; 0.0000 0.1748 0.7888; 0.3113 0.9958 0.7140; 0.2111 0.7868 0.9989; 0.0000 0.7091 0.2749; 0.2882 0.5047 0.2176; 0.2890 0.7193 0.4962; 0.0000 0.7802 0.7008; 0.2174 0.5055 0.7849; 0.6850 0.2246 0.0056; 0.5000 0.2299 0.3108; 0.7884 0.0017 0.2810; 0.7881 0.2906 0.4946; 0.6887 0.9958 0.7140; 0.7889 0.7868 0.9989; 0.5000 0.7897 0.2195; 0.7118 0.5047 0.2176; 0.7110 0.7193 0.4962; 0.5000 0.7132 0.7954; 0.7826 0.5055 0.7849"}}, "notes_on_the_results": {"doubts": ["In r²SCAN+rVV10 and PBEsol the cell is polar, so its permittivity may be a frozen ferroelectric's, and far from that at room temperature."]}, "run_times": ["a search with the learned potential PET-MAD (39 atoms): 216 s on 16 vCPUs (AMD EPYC).", "a search with the learned potential PET-MAD (39 atoms): 256 s on 32 vCPUs (Intel Xeon).", "PBEsol relaxation in VASP, 8 runs (39 atoms): 179 to 1,135 s each on 32 vCPUs (AMD EPYC).", "PBEsol forces on displaced atoms in VASP, 8 runs (39 atoms): 1,172 to 1,935 s each on 32 vCPUs (AMD EPYC, Intel Xeon).", "r²SCAN+rVV10 relaxation in VASP (39 atoms): 1,607 s on 32 vCPUs (AMD EPYC).", "PBEsol permittivity and Born charges by perturbation theory in VASP, 2 runs (39 atoms): 1,636 to 1,822 s each on 32 vCPUs (AMD EPYC).", "r²SCAN+rVV10 forces on displaced atoms in VASP, 6 runs (39 atoms): 702 to 1,342 s each on 32 vCPUs (AMD EPYC, Intel Xeon).", "LDA relaxation in VASP (39 atoms): 526 s on 32 vCPUs (Intel Xeon).", "LDA forces on displaced atoms in VASP, 5 runs (39 atoms): 461 to 2,169 s each on 32 vCPUs (AMD EPYC, Intel Xeon).", "r²SCAN+rVV10 relaxation under constant forces in VASP (39 atoms): 1,002 s on 32 vCPUs (AMD EPYC).", "r²SCAN+rVV10 levels on a fine mesh in VASP (39 atoms): 963 s on 32 vCPUs (AMD EPYC).", "PBEsol relaxation under constant forces in VASP (39 atoms): 405 s on 32 vCPUs (AMD EPYC).", "PBEsol levels on a fine mesh in VASP, 2 runs (39 atoms): 495 to 574 s each on 32 vCPUs (AMD EPYC).", "LDA permittivity and Born charges by perturbation theory in VASP (39 atoms): 1,447 s on 32 vCPUs (AMD EPYC).", "LDA relaxation under constant forces in VASP (39 atoms): 360 s on 32 vCPUs (Intel Xeon).", "LDA levels on a fine mesh in VASP (39 atoms): 774 s on 32 vCPUs (AMD EPYC).", "HSE06 single point in VASP (39 atoms): 900 s on 32 vCPUs (Intel Xeon).", "dielectric-dependent hybrid single point in VASP (39 atoms): 980 s on 32 vCPUs (AMD EPYC)."]}